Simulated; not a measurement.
{"formula": "Sm3Au3Bi4", "space_group": "I-43d", "property": "point defect", "of": {"defect": "Ba on Au's site"}, "method": {"name": "HSE06 supercell at one k-point, with the atoms held where r²SCAN+rVV10 left them after a search in PBEsol, and corrected for its size", "program": "VASP 6.6.1, with our DFT code for the band gap and the permittivities, our DFT code for the step to the valence-band top, and pydefect 0.10.1 for the correction", "known_error": "Twenty donors' levels were 0.13 eV from measured ones on average, but the eight deeper than 0.1 eV were 0.3 off and the worst 1.2. Any check of this hybrid's levels against measurement, here or in the notes, used r²SCAN's step from the supercell's highest filled level to the valence-band top. None was repeated with the hybrid's own step, which is used here. That step is calculated in our DFT code, and is taken to be the same in VASP."}, "notes": ["Charges from +1 to −3 were calculated, in a supercell of 60 atoms whose images lie 10.1 Å apart. There, at one mean-value k-point, away from Γ, VASP relaxed 23 defect structures with PBEsol, and then, with r²SCAN+rVV10, the best at each charge that the defect held. A relaxation stops, often at its first step in the second functional, once it is predicted to gain under 4 meV more in the first or 8 meV in the second, and that gain is counted. One that runs out of steps may have up to 50 meV left. The size correction (after Kumagai and Oba) uses a static permittivity of 36.", "This Ba has its usual valence at a charge of +1, so at −1 the last electrons may be trapped on the host's atoms beside it. Only the nearest neighbours are listed, so longer bonds may be left out.", "The remaining notes are on the crystal's structure and ground state.", "Sm is calculated as trivalent, with its 4f electrons held in the core, so their moment and levels are left out. Its PAW file is pslibrary's, regenerated with an added f projector that was set by agreement with VASP.", "Sm's empty 4f level may really lie below the conduction band, and narrow the gap.", "Without spin–orbit coupling, the gap in r²SCAN+rVV10 of a compound of Pb, Bi or Po can be far wider than the real one, as it is in PbTe and Bi₂Te₃."], "caution": "The crystal's structure or ground state is in some doubt; see the notes after the results.", "structure": {"cell": {"a": 10.136}, "sites": [["Sm", "12a", 0.375, 0, 0.25], ["Au", "12b", 0.875, 0, 0.25], ["Bi", "16c", 0.0896, 0.0896, 0.0896]], "relaxed_in": "r²SCAN+rVV10", "starting_structure": "a calculated one from the Materials Project"}, "values": {"host_band_gap_eV": 0.77, "stable_charges": [1, -1], "transition_levels": [{"charges": "+1/-1", "above_valence_band_eV": 0.63, "below_conduction_band_eV": 0.14}]}, "ground_state": {"method": "r²SCAN+rVV10", "program": "our DFT code", "energy_above_hull_meV_per_atom": 0, "magnetic_order_without_4f_moments": "none"}, "notes_on_the_results": {"notes": ["VASP then ran HSE06 on four of the defect's structures and on the perfect cell, with the atoms held. Those are the states that were stable in r²SCAN or might become so, and the hybrid hasn't tested any other charge. The valence-band top is the perfect cell's highest level, moved by HSE06's own step from its k-point to the true top, and the gap of 0.8 eV is HSE06's by our DFT code. Spin–orbit coupling is left out, and may narrow that gap by up to about 1 eV. The 4f electrons of Sm are held in the core, so any band edge, level or trapping that they would bring is left out. The step from the perfect cell's highest filled level to the valence-band top is 0.17 eV, by two HSE06 runs in our DFT code on r²SCAN+rVV10's structures: the perfect supercell at its one k-point, and the crystal's own cell on a k-mesh. Having only one k-point shifts that level, usually downwards through the exact exchange, and counting the step from it cancels that error.", "As the Fermi level rises through the gap, the defect's charge goes from +1 to −1. (+1/−1) lies 0.63 eV above the valence-band top and 0.14 eV below the conduction-band bottom. It takes more than one electron at once (negative U), and there the charge 0 lies 0.14 eV higher by a hydrogen-like estimate.", "Counting from the valence-band top, the study from r²SCAN+rVV10's energies, in the same gap, has (+1/−1) at 0.65 eV.", "At a charge of +1, it has 3 Sm at 3.03 to 3.60 Å, 5 Bi at 3.10 to 3.69 Å and 1 Au at 3.65 Å, where Au had 4 Bi at 2.86 Å and 4 Sm at 3.10 Å (of which 1 Sm is now 4.05 Å away), and lies 1.1 Å off the site, and one Sm atom has moved 0.9 Å away from the defect's site. At a charge of −1, it has 2 Au at 3.13 to 3.18 Å, 4 Sm at 3.18 to 4.06 Å and 4 Bi at 3.29 to 3.62 Å, where Au had 4 Bi at 2.86 Å and 4 Sm at 3.10 Å (of which 1 Sm is now 4.65 Å away and 1 Bi is now 3.83 Å away), and lies 1.7 Å off the site, and one Bi atom has moved 2.2 Å off its site, and two Bi have formed a bond of 3.16 Å.", "The remaining notes are on the crystal's structure and ground state.", "A further run in VASP shows that spin–orbit coupling may open, close or invert a gap in the ground state."]}, "run_times": {"this_property": ["Our DFT code, r²SCAN single point, 2 runs (20 atoms): 16 s (3×3×3 k-mesh) and 39 s (5×5×5 k-mesh) on 4 vCPUs (Intel Xeon).", "Our DFT code, r²SCAN single point with band energies, 2 runs (20 atoms, 4×4×4 k-mesh): 16 s (bands at 20 k-points) and 30 s (bands at 19 k-points) on 16 vCPUs (Intel Xeon).", "Our DFT code, r²SCAN single point with band energies (20 atoms, 32 k-points, bands at 4 k-points): 34 s on 4 vCPUs (Intel Xeon).", "Our DFT code, HSE06 single point with band energies (20 atoms, 3×3×3 k-mesh, bands at 1 k-point): 1.7 min on 16 vCPUs (AMD EPYC).", "Our DFT code, r²SCAN DFPT Γ-point phonons, permittivity and Born charges with their ground state (20 atoms, 5×5×5 k-mesh, 10×10×10 k-mesh for the field's response in a reduced basis): 19 min on 32 vCPUs (Intel Xeon).", "pydefect, finite-size charge corrections, 27 runs: 2 to 4 s each on 4 vCPUs (AMD EPYC), summing to 68 s.", "Our DFT code, HSE06 single point of the perfect supercell for the step to the valence-band top (60 atoms, 1 k-point): 29 s on 16 vCPUs (Intel Xeon).", "Our DFT code, HSE06 single point with band edges for the step to the valence-band top (20 atoms, 64 k-points): 1.8 min on 16 vCPUs (Intel Xeon).", "Its runs, timed or not, include those on the perfect crystal, and the semilocal search for the defect's structures."]}}